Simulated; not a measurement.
{"formula": "CaNbVIr2", "space_group": "I-4m2", "property": "magnetic ordering temperature, exchange couplings and magnons", "method": {"name": "r²SCAN linear response, with a classical Monte Carlo", "program": "The DFT code and UppASD 6.0.2"}, "notes": ["The spins are turned slightly, with all the electrons free to relax, and the energy is mapped on E = −Σ J e·e over pairs of unit vectors, so a positive J favours parallel spins.", "The model leaves out anisotropy, which can hold a collinear order against a small gain.", "The Curie–Weiss temperature is much rougher than an ordering temperature, and can have the wrong sign where couplings compete.", "A coupling's neighbours are the number of such pairs that an atom of its first site has, on average.", "The values leave out spin–orbit coupling."], "caution": "Some of these results are doubtful; see the notes after them.", "values": {"curie_temperature_K": null, "mean_field_temperature_K": null, "curie_weiss_temperature_K": 26, "model_keeps_the_order": false, "magnon_bandwidth_meV": null, "mean_spins_with_what_they_induce_μB": {"V": 0.24}, "chief_couplings": [{"pair": "V–V", "distance_Å": 4.34, "neighbours": 4, "J_meV": 1.66}, {"pair": "V–V", "distance_Å": 6.0, "neighbours": 8, "J_meV": 0.19}, {"pair": "V–V", "distance_Å": 6.14, "neighbours": 4, "J_meV": 0.16}, {"pair": "V–V", "distance_Å": 8.58, "neighbours": 16, "J_meV": 0.03}, {"pair": "V–V", "distance_Å": 9.71, "neighbours": 8, "J_meV": -0.17}, {"pair": "V–V", "distance_Å": 10.3, "neighbours": 2, "J_meV": -0.41}]}, "structure": {"cell": {"a": 4.341, "c": 10.304}, "sites": [["Ca", "2a", 0, 0, 0], ["Nb", "2c", 0, 0.5, 0.25], ["V", "2d", 0, 0.5, 0.75], ["Ir", "4e", 0, 0, 0.3743]], "relaxed_in": "r²SCAN", "starting_structure": "a calculated one from the Alexandria database"}, "ground_state": {"method": "r²SCAN", "program": "dft", "energy_above_hull_meV_per_atom": 67, "magnetic_order": "ferromagnetic", "kind_of_order_is_decided_in_this_method": false}, "notes_on_the_results": {"notes": ["In this calculation it is a metal. The moment on Nb (0.12 μB) counts as induced, and not as a spin. Induced moments are by Hirshfeld's partitioning.", "All of one atom's couplings add up to: V +6.71 meV. The model fades them out between 12 and 24 Å, and each sum is of the faded ones, though the chief couplings are given whole.", "Cooled in UppASD, the model ends in a spiral with a period of about 30 Å, 0.22 meV per spin below this order. That gain is 6.2% of the cooled state's energy. In that state the V–V pairs at 4.34 Å that are parallel in this order have a mean cosine of +0.87, and the V–V pairs at 9.71 Å that are parallel in this order have a mean cosine of +0.42.", "In a classical Monte Carlo (UppASD) the cooled state orders at 12 K, against 28 K in mean field. Since that state isn't the collinear order that was calculated, neither of its temperatures is given as a value. Couplings from small turns may not hold so far from the calculated order, so they suggest only that turning some spins would lower it. Moments this small change their size as they turn, which the model leaves out, so the temperatures may be wrong by a factor of two or more.", "The response is on a k-mesh of 864 points, with a smearing of 0.1 eV.", "A metal's distant couplings converge slowly. In our test on 142 metals of up to 16 atoms, by the force theorem, a k-mesh 1.5 times as fine, with the couplings faded out by 36 Å, changed the mean-field temperature by a median 1%. It changed those stiffnesses and magnon speeds that we would give as values by a median 3%, and one in ten by over 14%, and it reversed the order's stability against small turns in 9 of the metals.", "The remaining notes are on the crystal's structure and ground state.", "The magnetic order is undecided, since the lowest states are too close to rank with confidence. DFT often gives a metal weak moments that the real one lacks, so this one's may not be real."]}, "run_times": {"this_property": ["r²SCAN single point (5 atoms, 147 k-points, spin-polarised, light settings): 13 s on 4 vCPUs (Intel Xeon).", "r²SCAN single point with exchange couplings (5 atoms, 864 k-points, spin-polarised): 12 min on 8 vCPUs (Intel Xeon).", "UppASD, classical Heisenberg Monte Carlo temperature scan with the model's ground state (1 spin and 282 couplings per cell, supercells of some thousands of spins): 11 min on 2 vCPUs (Intel Xeon).", "Together these used 1.9 vCPU-hours."]}}